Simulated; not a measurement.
{"formula": "MoRhCu", "space_group": "Imm2", "property": "plasma frequency and Fermi velocity", "method": {"name": "r²SCAN", "program": "The DFT code and BoltzTraP2 26.3.1", "known_error": "In our tests on 28 metals, its plasma frequencies missed the measured ones by 13% in the median and were mostly too high, most of all in the magnets Fe and FeSn, at 1.7 and 2.6 times the measured."}, "notes": ["BoltzTraP2 interpolated the bands from 795 irreducible k-points. The sums over the Fermi surface are at 300 K, without spin–orbit coupling. The plasma frequency is Drude's, unscreened. All electrons are taken to have one mean free path λ, which isn't calculated. Correlations that make electrons heavier are left out."], "structure": {"cell": {"a": 2.723, "b": 3.775, "c": 7.924}, "sites": [["Mo", "2a", 0, 0, 0], ["Rh", "2a", 0, 0, 0.3308], ["Cu", "2a", 0, 0, 0.6664]], "relaxed_in": "r²SCAN", "starting_structure": "a calculated one from the Alexandria database"}, "values": {"plasma_frequency_eV": 5.51, "rms_fermi_velocity_1e5_m_per_s": 5.14, "resistivity_times_mean_free_path_1e-16_ohm_m2": 8.86, "lowest_plasma_frequency_eV": 4.18, "highest_plasma_frequency_eV": 6.51, "resistivity_times_mean_free_path_along_best_axis_1e-16_ohm_m2": 6.48, "resistivity_times_mean_free_path_along_worst_axis_1e-16_ohm_m2": 15.7}, "ground_state": {"method": "r²SCAN", "program": "dft", "energy_above_hull_meV_per_atom": 82, "magnetic_order": "none"}, "notes_on_the_results": {"notes": ["The plasma frequency is 6.51 eV along a, 5.59 along b and 4.18 along c, with a root mean square of 5.51. On their own k-mesh, these sums have 0.60 states per eV and atom at the Fermi level.", "The resistivity times λ is 6.48 × 10⁻¹⁶ Ω m² along a, 8.32 along b and 15.7 along c, with a harmonic mean of 8.86."]}, "run_times": {"this_property": ["r²SCAN single point with band energies, 3 runs (3 atoms, 1,125 k-points): from 12 s (bands at 290 k-points) to 19 s (bands at 795 k-points) on 4 vCPUs (AMD EPYC), summing to 44 s.", "BoltzTraP2, band interpolation and Boltzmann transport, 2 runs (3 atoms, 4 bands): 9 s (290 irreducible k-points) and 10 s (795 irreducible k-points) on 4 vCPUs (Intel Xeon).", "Together these used 4.2 vCPU-minutes."]}}